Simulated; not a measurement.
{"material": "amorphous SiO₂/largely crystalline HfO₂ with an oxide layer of 50% Rb and 50% Sr, at 10.9×10¹⁴ cations/cm²", "family": "thinner and thicker dipole layers between amorphous silica and largely crystalline hafnia", "design": {"dopant": "Rb", "codopant": "Sr", "share": 50, "cations": 12}, "added_cations_1e14_per_cm2": {"Rb": 5.44, "Sr": 5.44}, "method": "Learned potentials made this structure. NEP89 quenched the two films, and PET-MAD relaxed them, and then, with every mass set to 25 u, melted the middle of the stack at 5000 K, held it at 3200 K for 4.5 ps, cooled it to 1400 K in 9 ps and then to 100 K, and relaxed it. r²SCAN at 500 eV (PAW, Γ point, dipole correction) then relaxed it for up to 12 steps, towards 0.12 eV/Å. Atoms tagged 0 stayed where the potentials put them, and those tagged 2 moved as one body. The undoped stacks' and crystalline oxides' values were calculated beforehand in the DFT code, with the same PAW files. A threshold shift is the vacuum step of a blank, which is the same stack with a layer of HfO₂, less this stack's. The blank's layer has as many cations as this one. What HSE06 adds to the blank is taken from a blank with eight. No cell was tested for whether bonds still join the silica to the hafnia.", "check_against_measurements": "At this dose the method failed its check. With La, Al and Y, mean shifts from the blank were 0.37 V off, where predicting no shift gives 0.29, though the three came out in the measured order. From the stack with no layer, which wasn't the check's zero, they were 0.20 V off. The measured values were interpolated or scaled from other doses, and the other elements and quantities are unchecked at this one. No measured shift was compared for Rb. Measured with Sr alone, in other stacks: the most negative of five caps of unknown dose (Kirsch et al., Applied Physics Letters, 2008), whose shifts were 0.25 to 0.6 V in size (Sivasubramani et al., VLSI Symposium 2007).", "limits": "There is no silicon channel, gate metal or fixed charge, and the layer was put at the interface by hand. The potentials have no explicit long-range electrostatics. PET-MAD's energies favour large dipoles more than r²SCAN's do, so it probably exaggerates differences between layers. The slab's free faces can set its gap. The melt's height is fixed by an assumed volume for each oxide, which the added thickness mostly repeats.", "note": "This is one small glass. Its step scatters from glass to glass by 0.6 to 1.2 V, depending on the layer, so only the mean of many is a prediction. A state's shares are as the DFT code divides it among the atoms, and another division would give other shares.", "zero_of_the_shifts": "The blank only adds HfO₂ to HfO₂, which should shift nothing, yet its vacuum step lies 0.41 ± 0.05 V from that of the stack with no layer, for an unknown cause. So the zero of these shifts is unsure by about that much, and those from the blank were mostly more negative than the measured ones.", "threshold_shift_of_all_cells_V": {"mean": -2.36, "standard_error": 0.113, "cells": 120, "mean_from_the_stack_with_no_layer": -1.944}, "r2SCAN": {"vacuum_step_hafnia_less_silica_eV": 1.7, "slab_gap_eV": 2.277, "highest_filled_state_shares": {"O": 0.95, "Si": 0.0, "Hf": 0.05, "Rb": 0.0, "Sr": 0.0}, "lowest_empty_state_shares": {"O": 0.65, "Si": 0.21, "Hf": 0.0, "Rb": 0.12, "Sr": 0.01}, "threshold_shift_V": -3.476, "largest_force_left_eV_per_angstrom": 0.113, "dopants": {"Rb": {"effective_coordination_number": 4.23, "oxygen_bond_angstrom": 2.916, "share_of_its_oxygens_on_Si": 0.67, "share_of_its_oxygens_on_Hf": 0.33}, "Sr": {"effective_coordination_number": 5.17, "oxygen_bond_angstrom": 2.473, "share_of_its_oxygens_on_Si": 0.38, "share_of_its_oxygens_on_Hf": 0.62}}, "Si_O_Si_bridges": 44, "oxygens_on_one_Si": 8, "O_O_bonds": 0}, "structure_from_the_learned_potentials": {"cell_angstrom": [10.5, 10.5, 31.0], "elements": "O Si O Si O O O O O O Si O Si O O O O Si O Si O O O Si O O Si O O O O Si Si Si O O Si O Si O O O O O O O Si Si Si O Si O Si Si O Si O O O O Si O Si Si O O O O O O Si O O Hf O O O O O O O Hf O O Hf O O Hf Hf Hf Hf O O O O O Hf O O O O O Hf O Hf Hf Hf O Hf O Hf Hf O O O Hf O Hf Hf O O O O Hf O O O O O O Hf O O Hf O O Hf O O Hf Hf O O O Rb Sr O O O Sr Rb Rb Rb O Rb Sr Sr O O Sr Rb O Sr O O", "tags": "100011000101101101011011100110011111000111001110001001111000010000000100112112122211122211122211212112212121122112112112212212222112221121122211111111111111111111111", "positions_angstrom": [[1.608, 3.58, 10.132], [8.499, 0.38, 6.638], [6.005, 5.307, 8.23], [9.253, 5.872, 7.173], [6.288, 2.127, 12.388], [6.907, 3.524, 10.157], [2.183, 1.842, 8.419], [8.112, 10.235, 8.081], [0.698, 2.908, 6.498], [6.3, 8.96, 9.509], [9.8, 2.844, 7.346], [9.546, 5.195, 10.542], [1.017, 2.141, 9.5], [5.594, 0.103, 7.612], [2.745, 4.57, 12.202], [8.772, 1.959, 11.361], [1.512, 9.627, 8.087], [6.51, 7.963, 10.732], [10.091, 1.973, 8.682], [8.954, 6.529, 10.012], [4.348, 3.89, 10.031], [7.318, 10.379, 5.626], [6.666, 0.946, 9.995], [2.93, 4.472, 10.564], [9.025, 5.052, 14.019], [7.854, 5.862, 6.341], [1.434, 7.113, 6.324], [9.579, 10.02, 12.148], [2.878, 8.552, 10.051], [1.994, 0.681, 6.058], [9.397, 4.352, 7.712], [9.022, 8.506, 12.085], [10.011, 1.035, 11.907], [0.74, 1.045, 14.808], [9.6, 7.86, 10.741], [3.506, 5.747, 14.497], [5.011, 2.874, 6.423], [5.503, 6.865, 6.123], [4.252, 7.87, 6.131], [7.327, 6.62, 10.385], [5.04, 7.481, 11.244], [0.772, 1.225, 10.836], [9.069, 6.907, 8.436], [4.816, 9.271, 5.415], [7.363, 8.644, 11.971], [2.767, 7.274, 12.406], [9.955, 6.355, 14.269], [2.5, 8.381, 8.479], [2.096, 2.129, 6.814], [8.59, 2.023, 6.616], [3.444, 7.336, 10.955], [5.71, 4.23, 5.842], [5.738, 3.947, 9.106], [2.538, 5.889, 13.293], [0.46, 2.143, 15.989], [7.115, 2.118, 11.048], [3.014, 6.021, 10.101], [1.685, 7.072, 7.943], [0.053, 6.23, 6.205], [9.991, 10.393, 6.332], [1.025, 9.971, 6.557], [10.244, 6.76, 15.751], [6.66, 10.376, 8.794], [6.28, 5.552, 6.629], [3.852, 8.416, 7.598], [5.303, 1.534, 5.541], [3.381, 3.003, 6.389], [5.571, 2.79, 7.968], [1.128, 8.597, 5.729], [0.031, 1.705, 13.293], [5.718, 0.02, 5.988], [2.946, 6.941, 5.638], [7.576, 1.494, 16.694], [8.154, 9.349, 20.204], [6.418, 9.325, 23.765], [9.998, 5.515, 19.95], [1.132, 0.213, 21.877], [6.415, 4.078, 23.767], [6.625, 5.55, 19.802], [8.168, 3.752, 25.578], [8.167, 9.003, 25.578], [4.665, 5.192, 24.06], [2.525, 5.512, 19.791], [9.82, 0.194, 19.952], [9.859, 1.588, 21.428], [9.916, 9.326, 23.762], [1.174, 1.31, 25.525], [8.166, 10.441, 24.052], [1.075, 4.116, 20.318], [2.869, 1.677, 21.431], [8.229, 4.215, 19.863], [9.919, 1.351, 23.571], [4.668, 1.31, 25.524], [2.914, 4.079, 23.767], [8.423, 4.725, 17.938], [8.071, 8.961, 18.238], [4.668, 10.44, 24.053], [4.674, 2.652, 21.416], [1.165, 3.75, 25.585], [9.97, 8.204, 19.954], [1.112, 2.752, 21.819], [6.417, 6.602, 23.575], [2.916, 7.856, 25.157], [8.192, 7.92, 21.667], [2.916, 2.603, 25.152], [6.161, 1.398, 18.046], [9.917, 2.605, 25.153], [3.233, 8.241, 20.152], [1.182, 9.43, 20.161], [1.162, 9.003, 25.579], [1.166, 5.19, 24.06], [9.948, 6.84, 21.492], [4.705, 0.107, 21.882], [2.919, 1.356, 23.565], [8.146, 0.216, 21.936], [2.804, 6.677, 21.374], [4.662, 3.75, 25.581], [6.55, 6.638, 21.445], [4.652, 9.685, 20.04], [9.92, 4.075, 23.766], [8.159, 1.313, 25.522], [1.149, 5.403, 21.971], [1.173, 6.562, 25.529], [1.165, 10.442, 24.052], [6.084, 8.268, 20.317], [2.921, 6.606, 23.573], [2.915, 9.33, 23.77], [9.916, 6.602, 23.575], [8.168, 6.562, 25.53], [6.712, 2.78, 19.478], [6.471, 1.683, 21.44], [6.415, 1.352, 23.566], [4.668, 9.0, 25.578], [6.418, 7.854, 25.157], [9.973, 2.926, 19.761], [8.212, 5.4, 21.886], [9.917, 7.858, 25.154], [4.656, 5.837, 21.843], [2.871, 0.292, 19.983], [6.415, 2.605, 25.15], [8.168, 5.192, 24.058], [4.667, 6.559, 25.534], [1.202, 7.927, 21.67], [8.159, 2.765, 21.58], [4.085, 3.062, 14.899], [4.58, 4.142, 19.481], [1.234, 9.618, 18.17], [4.822, 10.273, 18.072], [9.356, 7.648, 13.395], [9.545, 6.931, 17.976], [2.025, 8.488, 15.699], [3.597, 0.641, 12.044], [7.611, 10.389, 14.477], [10.357, 10.247, 15.114], [6.431, 5.083, 12.712], [2.648, 1.191, 17.741], [9.66, 0.189, 17.454], [2.491, 2.823, 19.662], [6.547, 0.325, 19.898], [8.939, 3.494, 16.115], [5.878, 7.351, 17.685], [2.316, 0.854, 14.544], [10.414, 4.045, 12.26], [0.913, 5.905, 13.525], [4.701, 2.556, 17.486]]}, "structure_after_r2SCAN": {"cell_angstrom": [10.5, 10.5, 31.0], "elements": "O Si O Si O O O O O O Si O Si O O O O Si O Si O O O Si O O Si O O O O Si Si Si O O Si O Si O O O O O O O Si Si Si O Si O Si Si O Si O O O O Si O Si Si O O O O O O Si O O Hf O O O O O O O Hf O O Hf O O Hf Hf Hf Hf O O O O O Hf O O O O O Hf O Hf Hf Hf O Hf O Hf Hf O O O Hf O Hf Hf O O O O Hf O O O O O O Hf O O Hf O O Hf O O Hf Hf O O O Rb Sr O O O Sr Rb Rb Rb O Rb Sr Sr O O Sr Rb O Sr O O", "tags": "100011000101101101011011100110011111000111001110001001111000010000000100112112122211122211122211212112212121122112112112212212222112221121122211111111111111111111111", "positions_angstrom": [[1.613, 3.643, 10.056], [8.499, 0.38, 6.638], [6.005, 5.307, 8.23], [9.253, 5.872, 7.173], [6.288, 2.139, 12.361], [6.911, 3.541, 10.135], [2.183, 1.842, 8.419], [8.112, 10.235, 8.081], [0.698, 2.908, 6.498], [6.334, 8.956, 9.508], [9.8, 2.844, 7.346], [9.624, 5.228, 10.517], [1.021, 2.185, 9.5], [5.594, 0.103, 7.612], [2.69, 4.649, 12.145], [8.752, 1.994, 11.271], [1.512, 9.627, 8.087], [6.549, 7.974, 10.757], [10.091, 1.973, 8.682], [8.976, 6.553, 10.031], [4.339, 3.897, 10.005], [7.318, 10.379, 5.626], [6.635, 0.965, 9.969], [2.93, 4.52, 10.527], [9.069, 5.217, 14.026], [7.854, 5.862, 6.341], [1.434, 7.113, 6.324], [9.587, 10.092, 12.099], [2.907, 8.589, 10.028], [1.994, 0.681, 6.058], [9.397, 4.352, 7.712], [9.051, 8.574, 12.1], [9.99, 1.111, 11.87], [0.683, 1.243, 14.743], [9.591, 7.9, 10.743], [3.683, 5.811, 14.343], [5.011, 2.874, 6.423], [5.503, 6.865, 6.123], [4.252, 7.87, 6.131], [7.351, 6.624, 10.407], [5.06, 7.529, 11.248], [0.784, 1.283, 10.829], [9.069, 6.907, 8.436], [4.816, 9.271, 5.415], [7.386, 8.67, 11.989], [2.741, 7.338, 12.34], [10.03, 6.488, 14.312], [2.5, 8.381, 8.479], [2.096, 2.129, 6.814], [8.59, 2.023, 6.616], [3.477, 7.37, 10.929], [5.71, 4.23, 5.842], [5.738, 3.947, 9.106], [2.584, 5.971, 13.264], [0.524, 2.449, 15.831], [7.108, 2.139, 11.019], [3.081, 6.064, 10.046], [1.685, 7.072, 7.943], [0.053, 6.23, 6.205], [9.991, 10.393, 6.332], [1.025, 9.971, 6.557], [10.307, 6.858, 15.803], [6.66, 10.376, 8.794], [6.28, 5.552, 6.629], [3.852, 8.416, 7.598], [5.303, 1.534, 5.541], [3.381, 3.003, 6.389], [5.571, 2.79, 7.968], [1.128, 8.597, 5.729], [-0.068, 1.836, 13.235], [5.718, 0.02, 5.988], [2.946, 6.941, 5.638], [7.459, 2.108, 16.614], [7.944, 9.983, 20.148], [6.211, 9.988, 23.673], [9.782, 6.158, 19.853], [0.925, 0.871, 21.781], [6.208, 4.742, 23.674], [6.403, 6.214, 19.715], [7.961, 4.416, 25.485], [7.961, 9.667, 25.486], [4.459, 5.856, 23.968], [2.302, 6.174, 19.672], [9.629, 0.834, 19.858], [9.658, 2.238, 21.328], [9.71, 9.99, 23.67], [0.967, 1.973, 25.433], [7.959, 11.105, 23.96], [0.864, 4.763, 20.209], [2.662, 2.334, 21.351], [8.002, 4.885, 19.798], [9.713, 2.015, 23.478], [4.461, 1.973, 25.432], [2.707, 4.743, 23.675], [8.164, 5.426, 17.852], [7.873, 9.578, 18.142], [4.461, 11.104, 23.96], [4.471, 3.298, 21.294], [0.958, 4.414, 25.493], [9.757, 8.846, 19.878], [0.891, 3.408, 21.707], [6.21, 7.266, 23.483], [2.709, 8.52, 25.064], [7.989, 8.568, 21.598], [2.709, 3.267, 25.06], [6.009, 2.036, 17.96], [9.71, 3.269, 25.061], [3.069, 8.883, 20.108], [0.995, 10.053, 20.128], [0.955, 9.667, 25.487], [0.96, 5.854, 23.967], [9.74, 7.478, 21.41], [4.527, 0.771, 21.785], [2.712, 2.02, 23.472], [7.943, 0.867, 21.826], [2.602, 7.307, 21.291], [4.456, 4.414, 25.488], [6.335, 7.294, 21.371], [4.464, 10.34, 19.964], [9.713, 4.739, 23.674], [7.953, 1.977, 25.43], [0.942, 6.052, 21.862], [0.966, 7.226, 25.436], [0.959, 11.106, 23.959], [5.903, 8.928, 20.238], [2.714, 7.27, 23.48], [2.708, 9.994, 23.678], [9.709, 7.265, 23.483], [7.962, 7.225, 25.438], [6.515, 3.434, 19.368], [6.267, 2.329, 21.363], [6.208, 2.016, 23.474], [4.461, 9.663, 25.486], [6.211, 8.517, 25.065], [9.769, 3.572, 19.586], [7.998, 6.054, 21.774], [9.71, 8.522, 25.062], [4.447, 6.476, 21.737], [2.676, 0.927, 19.917], [6.208, 3.268, 25.058], [7.962, 5.855, 23.965], [4.46, 7.223, 25.442], [1.001, 8.571, 21.583], [7.968, 3.422, 21.464], [3.979, 3.115, 14.795], [4.374, 4.787, 19.382], [1.072, 10.179, 18.115], [4.648, 10.906, 17.98], [9.476, 7.774, 13.41], [9.346, 7.549, 17.901], [1.929, 8.823, 15.951], [3.66, 0.521, 12.112], [7.537, 10.881, 14.494], [10.237, 10.516, 15.136], [6.411, 5.116, 13.007], [2.478, 1.799, 17.725], [9.509, 0.71, 17.427], [2.285, 3.465, 19.559], [6.355, 0.977, 19.802], [9.068, 4.007, 16.341], [5.724, 7.97, 17.653], [2.214, 0.942, 14.36], [10.427, 4.143, 12.343], [0.989, 5.984, 13.595], [4.535, 3.151, 17.364]]}, "run_times": ["melt and quench of 2 cells with the learned potential PET-MAD, 64 runs (165 atoms): 2,137 to 5,387 s each on 4 vCPUs (AMD EPYC, Intel Xeon).", "r²SCAN relaxation, 121 runs (165 atoms): 129 to 1,321 s each on 16 vCPUs (AMD EPYC, Intel Xeon).", "HSE06 single point, 4 runs (165 atoms): 450 to 978 s each on 16 vCPUs (AMD EPYC, Intel Xeon)."]}